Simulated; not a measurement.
{"material": "amorphous Hf₄₀Ta₃₅Si₂₅ oxide", "nominal_atomic_percent": {"Hf": 12.6, "O": 68.5, "Si": 7.87, "Ta": 11.02}, "how_its_cells_were_made": "The learned potential PET-MAD-S 1.6 cooled 6 melts of about 100 atoms (starting temperature 4200 to 4500 K) at 93 to 99 K/ps, with its pressure corrected to DFT's, to 45% of their starting temperature, and then to 300 K in a few ps. VASP, in r²SCAN+rVV10 without spin, then relaxed each glass's atoms and volume at 0 K. Springs kept the hot anions from pairing. So fast a quench leaves more disorder than a real glass has, and the composition may really crystallise or unmix.", "cell": "Number 4 of 6. One cell's values scatter about the glass's.", "atoms_in_the_cell": {"Hf": 12, "O": 68, "Si": 7, "Ta": 12}, "structure": {"method": "A learned potential's quench, last relaxed in r²SCAN+rVV10 by our DFT code.", "cubic_cell_side_angstrom": 10.783, "positions_angstrom": {"Hf": [[1.69, 10.15, 10.26], [6.96, 0.48, 2.34], [5.56, 6.5, 0.22], [3.72, 0.49, 7.87], [9.04, 3.57, 7.97], [1.7, 1.57, 4.74], [10.72, 4.8, 3.37], [1.48, 7.74, 1.96], [5.3, 3.81, 7.99], [3.1, 4.25, 10.63], [10.32, 0.43, 7.85], [5.0, 8.0, 7.47]], "O": [[8.35, 8.59, 10.31], [1.15, 1.09, 0.29], [4.97, 9.93, 7.44], [6.49, 2.4, 0.72], [7.13, 3.43, 8.74], [9.06, 3.76, 10.26], [5.86, 7.67, 5.47], [9.78, 3.13, 4.41], [3.38, 7.85, 8.68], [2.5, 9.63, 1.52], [8.87, 6.93, 5.57], [2.89, 5.04, 5.79], [8.4, 0.5, 8.77], [5.92, 7.67, 9.45], [0.39, 5.83, 4.96], [3.76, 1.38, 6.0], [4.27, 9.04, 3.41], [4.79, 0.3, 1.79], [6.19, 1.41, 4.37], [6.66, 5.03, 1.5], [10.66, 4.69, 7.46], [1.47, 2.82, 6.43], [8.89, 2.01, 6.64], [0.43, 8.23, 5.99], [6.7, 0.02, 0.19], [7.52, 5.9, 10.23], [0.65, 0.14, 5.82], [10.2, 3.08, 1.96], [6.6, 5.94, 4.07], [3.31, 3.62, 8.36], [6.61, 9.88, 3.59], [3.43, 8.04, 6.13], [1.75, 0.1, 8.33], [10.36, 8.12, 1.92], [7.17, 7.82, 7.36], [3.51, 6.38, 3.88], [1.49, 8.01, 10.5], [5.61, 7.56, 1.79], [5.64, 5.63, 7.23], [3.5, 6.44, 0.14], [8.48, 1.33, 3.47], [1.44, 5.74, 2.36], [8.54, 10.02, 1.8], [9.21, 1.28, 0.56], [1.22, 3.8, 0.2], [1.46, 6.47, 7.11], [3.74, 10.59, 9.95], [1.63, 3.48, 3.72], [8.96, 5.43, 2.78], [5.92, 2.83, 6.25], [3.84, 4.49, 1.74], [5.1, 1.69, 8.8], [9.78, 9.49, 4.08], [7.25, 3.57, 3.51], [10.48, 10.17, 9.68], [2.03, 5.52, 9.22], [3.72, 2.37, 0.21], [1.68, 8.24, 3.81], [5.27, 4.55, 10.02], [7.91, 7.86, 3.1], [4.27, 3.24, 4.21], [8.45, 5.69, 7.77], [7.92, 4.31, 5.94], [9.39, 9.89, 6.71], [3.0, 0.57, 3.64], [10.51, 2.31, 8.85], [0.37, 1.06, 3.35], [9.85, 7.6, 8.39]], "Si": [[2.51, 7.01, 9.69], [10.44, 9.6, 5.53], [3.59, 10.26, 2.62], [9.92, 2.03, 3.17], [4.94, 2.11, 5.13], [7.41, 5.07, 2.95], [9.14, 8.82, 2.75]], "Ta": [[7.21, 3.92, 10.66], [5.99, 8.11, 3.57], [2.17, 7.09, 5.27], [1.88, 4.45, 7.26], [3.17, 4.6, 3.43], [7.8, 2.6, 5.08], [8.59, 10.5, 10.41], [10.27, 6.6, 6.87], [4.98, 1.08, 10.68], [7.98, 7.3, 9.02], [7.19, 6.23, 6.03], [10.7, 2.47, 0.06]]}}, "density": {"method": "The volume that VASP's r²SCAN+rVV10 gave after the learned potential's quench.", "known_error": "It was 4% from the measured density (root mean square) in 45 oxide glasses and dense films.", "g_per_cm3": 7.41}, "thermal_conductivity": {"method": "Calculated by the harmonic theory of Allen and Feldman, in r²SCAN+rVV10 without spin, by our plane-wave PAW DFT code. That relaxed the cell's atoms again at its volume, to 0.003 eV/Å, and found its force constants by perturbation theory, at 500 eV and Γ. They were interpolated to 4×4×4 wavevectors, with the long-ranged forces of the Born charges. A mode's diffusivity sums its couplings to the others by the heat flux, and we gave that sum's delta function a Gaussian's standard deviation of 1.2 meV, which is four spacings of the lower half of the modes. The modes have Bose–Einstein statistics, and the structure is frozen at every temperature. Anharmonicity, the long free paths of sound waves, any electrons' heat and a film's interfaces are left out.", "known_error": "It usually reads low, and it failed its check on films. For about 55 bulk oxide glasses at room temperature, it gave a median 0.8 of the measured value, and 0.65 to 1.1 for eight in ten. About a quarter of those were measured as diffusivities, which we multiplied by our own heat capacities. For 19 oxide and nitride films the median was 0.8 too, but that range was 0.5 to 1.6, and it predicted the changes between one laboratory's films no better than assuming none. In–Zn and In–Ga–Zn oxides read 0.45 to 0.75, and no oxide of Hf or Zr could be checked. Other temperatures are nearly unchecked, and the cold values can be much lower still, as Si₃N₄'s was at 100 K.", "at_300_k_w_per_m_k": 0.674, "along_x_y_and_z_at_300_k_w_per_m_k": [0.728, 0.626, 0.668], "by_temperature_w_per_m_k": {"100 K": 0.326, "150 K": 0.451, "200 K": 0.547, "250 K": 0.62, "300 K": 0.674, "400 K": 0.747, "500 K": 0.79, "600 K": 0.816}}, "dielectric_response": {"method": "Perturbation theory in r²SCAN+rVV10 by our DFT code, on a shifted 2×2×2 mesh, with the ions' part from the harmonic modes at Γ. One soft mode can dominate that part in a cell.", "known_error": "These weren't themselves checked against measurements. In 356 oxide cells both constants were a median 2% above those of a method in VASP, whose static constant erred by about 25% against measured oxides. That one was 1.6 to 1.8 times too high for five of nine films with much La or Zr, and only 0.4 to 0.6 of the four highest measured constants, those of Nb₂O₅, SrTa₂O₆, LaLuO₃ and a bismuth borate.", "electronic_dielectric_constant": 3.96, "static_dielectric_constant": 14.8, "mean_born_charges_e": {"Hf": 5.01, "O": -2.29, "Si": 3.7, "Ta": 5.81}}, "run_times": ["r²SCAN+rVV10 relaxation, perturbation theory with a field and Allen–Feldman sums in our DFT code (99 atoms): 679 s on 16 vCPUs (AMD EPYC)."]}